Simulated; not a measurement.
{"step": "Ti(N(CH3)2)2Cl* + Al(CH3)2Cl2* → Ti(N(CH3)2)2(CH3)Cl* + Al(CH3)Cl2*", "face": "γ-TiAl(110)", "about": "Part of a network of reactions for the thermal atomic layer deposition of TiAl on itself. The slab was cut from the crystal at rev-vdW-DF2's lattice (a = 2.808, c = 4.064 Å), and is 8.4 Å thick, with its lowest 57% of atoms held and Al outermost. Its indices are those of the usual four-atom cell, whose a is √2 times that one. In rev-vdW-DF2 it had the lowest surface energy, by only 1 to 3%, of 8 endings of 5 low-index faces that aren't polar, each in its smallest cell, at chemical potentials midway between those of the film's equilibria with its two neighbouring solids. In rev-vdW-DF2's tests of this slab with Cl, CO and an adatom, a finer k-mesh than the energies' moved an energy of adsorption by up to 0.02 eV (1.3%), a wider cell (where the site was the same) by 0.02 eV (1.4%), and more held layers by 0.09 eV (6.0%), where the percentages are of those energies' mean size. The film is taken to be this form of the crystal, though it may grow in another, or be amorphous. The clean slab has no moment in rev-vdW-DF2, but r²SCAN+rVV10 has a magnetic state that is 5 meV an atom lower, which isn't used.", "method": "Plane-wave PAW DFT in our DFT code. rev-vdW-DF2 made the structures and vibrations, from starts that learned potentials proposed, and r²SCAN+rVV10, optB88-vdW and RPBE are single points on those structures. optB88-vdW is close kin to rev-vdW-DF2, so their agreement shows little, and RPBE has no dispersion, so it binds large fragments too weakly. A star marks what is adsorbed. Each fragment is alone in its cell on a clean face, where a film that grows is crowded and rough. Energies are electronic, with no zero-point energy unless they say so. The slab is Al64Ti48, with its lowest 64 atoms held, in a cell of 1.83 nm² by 27.5 Å, with a dipole correction. Its k-mesh is 2×2 shifted for structures and 2×2 shifted for energies, which are extrapolated from a Gaussian smearing of 0.2 eV. Each energy had a search for lower electronic states. rev-vdW-DF2's also tested for a magnet, and the other methods have spin only where it found one. Wavenumbers are with the slab held still, so by the reduced mass the stretch of a bond to one of its atoms is too low, by up to about half where that atom is much the lighter. Reactants and products are each at their lowest found, and apart, from runs that aren't among those timed here. Atoms count as bonded within 1.22 times the sum of their covalent radii plus 0.1 Å, and hollows of different stacking aren't told apart.", "search": "The learned potential PET-MAD began 36 scans and 80 guesses with the bonds half made, and refined the lowest, which it also tried at 24 other places. Another learned potential climbed from 32 copies of the lowest tops. DFT tried 2 of the lowest paths, and a lower one may exist. Moves between sites and conformers are taken to be faster than the step. One calculator jumped between all these structures, which is the likely cause of any warning on its trajectory's energy.", "known_errors": ["Against 15 barriers of small molecules on Ru, Rh, Ir and NiAl, derived from measurements (three are those of functionals that match molecular beams, one of them RPBE), the mean absolute error was 0.41 eV (46% of the mean size) in rev-vdW-DF2, 0.50 (55%) in r²SCAN+rVV10, 0.35 (39%) in optB88-vdW and 0.16 (18%) in RPBE. On average rev-vdW-DF2 put the 7 from the gas 0.56 eV (77%) too low, the 5 splittings on the surface 0.29 eV (31%) too low and the 3 recombinations 0.28 eV (22%) too high. In rev-vdW-DF2, 29 differences between them of over 0.2 eV (0.87 on average) were 58% off, and 86% had the right sign. So rev-vdW-DF2 missed our pass mark (0.2 eV and 25%, with differences under 50% off and 85% right in sign). RPBE met it. Trends between faces are barely tested. No measured case had a halogen, a precursor or a large ligand, or was on Mo or a silicide.", "In all 26 whole reactions that were checked against tabulated enthalpies (of metal halides, carbonyls and RuO₄), all four methods put the way from the gaseous precursor to the film too far uphill, by a mean 1.6 to 1.9 eV a molecule (47% to 57% of the mean size). Their spread doesn't show this error, and how it's shared among the steps is unknown.", "A random 162 steps were searched again on PET-MAD alone, about three times as hard and from another seed. In rev-vdW-DF2 its top was over 0.1 eV lower (about 14% of a typical barrier) in 24, and that much higher in 11. Only 10 of the lower ones were converged saddles that lead to the products, and those were at most 0.5 eV lower.", "As a test of the program alone, VASP made r²SCAN+rVV10 single points on the same structures for 1099 steps of smaller fragments without spin. Its barriers differed from our DFT code's by a mean 0.004 eV (0.6% of their mean size), and by at most 0.03."], "outcome": "On the lowest proposed path DFT couldn't converge this step's saddle, so the barrier is only an estimate, which may be too high or too low. The top is no stationary point: DFT relaxed it with its reacting coordinates held where PET-MAD's path was highest, and with springs on any other bond within the adsorbate that was about to part. ", "reaction_energy_eV": {"rev-vdW-DF2": -0.23, "r²SCAN+rVV10": -0.34, "optB88-vdW": -0.1, "RPBE": 0.28, "range": "0.62 eV, 261% of their mean size (0.24 eV without RPBE)", "signs": "differ, but only by RPBE's"}, "in_rev-vdW-DF2": {"apart": {"Ti(N(CH3)2)2Cl*": "Ti to 4 Al and 1 Ti; N to 1 Al (×2)", "Al(CH3)2Cl2*": "Cl to 1 Al (×2)", "Al(CH3)Cl2*": "Al to 4 Al and 1 Ti; Cl to 1 Al (×2)", "Ti(N(CH3)2)2(CH3)Cl*": "Ti to 4 Al and 1 Ti; C to 1 Al; N to 1 Al (×2); Cl to 1 Al"}, "at_the_top": {"bonds_to_the_slab_Å": {"Ti1–Ti(s)": [2.7], "Ti1–Al(s)": [2.79, 2.8, 2.87, 3.05], "N6–Al(s)": [1.99], "N15–Al(s)": [1.99], "Cl20–Al(s)": [2.43], "Al21–Al(s)": [2.86, 2.91, 3.14, 3.16], "Al21–Ti(s)": [2.94], "C26–Al(s)": [2.08, 2.42], "Cl30–Al(s)": [2.42], "Cl31–Al(s)": [2.29]}, "own_bonds_Å": {"Ti1–N6": 2.17, "C2–N6": 1.47, "N6–C7": 1.48, "Ti1–N15": 2.19, "C11–N15": 1.48, "N15–C16": 1.48, "Ti1–Cl20": 2.36, "Al21–C22": 2.01, "Al21–Cl30": 2.39, "Al21–Cl31": 2.51}, "bader_charge_e": -2.92, "bader_charges_e": {"Ti1": 1.19, "C2": 0.28, "N6": -1.35, "C7": 0.31, "C11": 0.29, "N15": -1.36, "C16": 0.29, "Cl20": -0.72, "Al21": 1.44, "C22": -0.66, "C26": -0.87, "Cl30": -0.87, "Cl31": -0.86}, "work_function_eV": {"clean": 4.27, "with_it": 4.1}, "d_band_centre_of_the_bonded_atoms_when_clean_eV": 1.13, "moment_of_the_cell_μB": 0.31, "largest_move_of_a_slab_atom_Å": 0.22, "wavenumbers_cm-1": "56i 49 68 71 82 98 103 112 116 121 125 132 144 154 157 169 182 194 198 204 216 219 223 234 251 256 269 277 282 290 304 307 318 329 390 403 404 416 459 488 500 565 617 671 733 882 891 1011 1020 1068 1069 1082 1093 1120 1122 1166 1189 1193 1199 1369 1378 1381 1383 1405 1408 1412 1413 1419 1423 1436 1436 1439 1439 1451 1452 2694 2855 2874 2880 2895 2895 2899 2907 2923 2939 2947 2977 3005 3015 3017 3025 3027 3052"}}, "notes": ["Whatever has over nine atoms other than H is in a wider cell than the rest. Each energy is taken against its own cell's clean slab."], "doubts": ["Some of these results are doubtful; see the notes after them."], "notes_on_the_results": {"doubts": ["The top has a moment, but r²SCAN+rVV10 would make the whole slab a magnet. So that method ran without spin, and its energy includes rev-vdW-DF2's change with spin, of -0.00 eV.", "The top has a moment in RPBE that differs from rev-vdW-DF2's by over 2 μB, so that energy may include the slab's own magnetism.", "The top had the program's warning on its electronic state: unconfirmed state."]}, "run_times": ["a search for a fragment's poses with the learned potential PET-MAD (132 atoms): 841 s on 16 vCPUs (AMD EPYC).", "a search for a step's saddles with the learned potential PET-MAD (143 atoms): 9,457 s on 16 vCPUs (AMD EPYC).", "rev-vdW-DF2 search for a saddle and its ends in our DFT code, with the learned potential PET-MAD choosing the steps, 2 runs (143 atoms): 2,790 to 6,191 s each on 16 vCPUs (AMD EPYC, Intel Xeon).", "rev-vdW-DF2 relaxation of a slab in our DFT code (112 atoms): 58 s on 16 vCPUs (AMD EPYC).", "rev-vdW-DF2 single point on a slab in our DFT code, with a search for lower electronic states, 4 runs (112 to 143 atoms): 32 to 1,057 s each on 16 vCPUs (AMD EPYC, Intel Xeon).", "r²SCAN+rVV10 single point on a slab in our DFT code, with a search for lower electronic states, 2 runs (112 to 143 atoms): 96 to 636 s each on 16 vCPUs (AMD EPYC, Intel Xeon).", "optB88-vdW single point on a slab in our DFT code, with a search for lower electronic states, 2 runs (112 to 143 atoms): 53 to 1,614 s each on 16 vCPUs (AMD EPYC).", "RPBE single point on a slab in our DFT code, with a search for lower electronic states, 2 runs (112 to 143 atoms): 35 to 779 s each on 16 vCPUs (AMD EPYC).", "searches for saddles and their ends with a learned potential, and not DFT (143 atoms): 20 s on one shared H100.", "rev-vdW-DF2 force constants of an adsorbate by finite differences in our DFT code, 6 runs (143 atoms): 1,453 to 4,485 s each on 16 vCPUs (AMD EPYC, Intel Xeon)."]}